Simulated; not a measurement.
{"formula": "Ti2Ta4C3As3", "space_group": "C2/c", "property": "orbital make-up of the electronic states", "method": {"name": "r²SCAN, with Löwdin's projections of the states", "program": "our DFT code", "known_error": "In our tests on 61 crystals, our DFT code and VASP agreed within 0.05 eV on a centre and 1 point on a share nine times in ten, but another choice of orbitals often changes a share by 10 to 60% of itself, and typically moves a centre by 0.1 eV, or by 0.3 for an early metal's d and 0.7 for a metal's p."}, "notes": ["Our DFT code projects the states on free atoms' orbitals, made orthogonal by Löwdin's method, and our own script averages over energy, so counts and shares are approximate.", "A shell's centre is the mean energy of the middle 80% of its filled states, over all its element's atoms, and its marks are the means around their 10% and 90% points. Its count includes its share of the bonds, so a formally empty shell has one too.", "Energies are from the Fermi level, and states are counted down to −17 eV. A shell may have gaps between its marks, so its centre is a mean and needn't be a level. Weight in a distant band can pull a mark far out, and the centre too.", "Densities of states are of both spins, and are converged to about 5%, except beside narrow peaks and in dips. Those at the Fermi level are averaged over about 0.1 eV, so beside a steep edge they take in its tail.", "The rest of the states lies in shells that aren't named, such as most elements' outer s, or in no orbital, as between the atoms. Most metals' empty p shells aren't projected on, so their neighbours' counts and shares take in part of that weight.", "These states are calculated without spin–orbit coupling, which would split Ta 5d."], "values": {"filled_shells": {"Ti 3d": {"electrons_per_atom": 2.9, "centre_eV": -3.02, "lower_mark_eV": -7.7, "upper_mark_eV": -0.6}, "Ta 5d": {"electrons_per_atom": 3.9, "centre_eV": null, "lower_mark_eV": null, "upper_mark_eV": -1.0}, "C 2p": {"electrons_per_atom": 3.3, "centre_eV": -4.69, "lower_mark_eV": -6.6, "upper_mark_eV": -3.0}, "As 4s": {"electrons_per_atom": 1.5, "centre_eV": -12.01, "lower_mark_eV": -13.5, "upper_mark_eV": -8.6}, "As 4p": {"electrons_per_atom": 3.7, "centre_eV": -4.08, "lower_mark_eV": -6.7, "upper_mark_eV": -1.5}}, "states_at_the_fermi_level_per_eV_per_atom": 0.22, "mean_states_per_eV_per_atom_in_ranges_from_the_fermi_level": {"−1.5 to 0 eV": 0.35, "−0.3 to 0 eV": 0.21, "0 to 0.3 eV": 0.27, "0 to 1.5 eV": 0.42}, "shares_at_the_fermi_level_percent": {"Ta 5d": 48, "Ti 3d": 34, "As 4p": 8, "C 2p": 5, "As 4s": 1, "the rest": 3}, "states_at_the_fermi_level_per_eV_per_atom_of_its_element": {"Ti 3d": 0.45, "Ta 5d": 0.32, "C 2p": 0.045, "As 4s": 0.009, "As 4p": 0.075}}, "structure": {"cell": {"a": 9.882, "b": 5.71, "c": 12.228, "beta": 105.64}, "sites": [["Ti", "8f", 0.0498, 0.082, 0.9041], ["Ta", "8f", 0.1147, 0.4135, 0.0951], ["Ta", "8f", 0.2199, 0.4181, 0.405], ["C", "4c", 0.25, 0.25, 0], ["C", "8f", 0.0825, 0.2471, 0.5], ["As", "4e", 0, 0.5916, 0.25], ["As", "8f", 0.1625, 0.0792, 0.2502]], "relaxed_in": "r²SCAN", "starting_structure": "a calculated one from the Open Quantum Materials Database"}, "ground_state": {"method": "r²SCAN", "program": "our DFT code", "energy_above_hull_meV_per_atom": 0, "magnetic_order": "none"}, "notes_on_the_results": {"notes": ["Part of Ta 5d lies far down, among the s bands, which pull its lower mark down to −9.6 eV, and can pull its centre too, which comes out at −3.96 eV, so neither is given as a value.", "Within 1.5 eV of the Fermi level the density of states, per eV and atom and averaged over about 0.1 eV, is highest (0.69) at the upper end of that range. Within 1.5 eV of the Fermi level it is lowest (0.17) at −0.45 eV."]}, "run_times": {"this_property": ["Our DFT code, r²SCAN single point with density of states (24 atoms, 8×8×8 k-mesh, 14×14×14 k-mesh for the density of states): 4.3 min on 16 vCPUs (AMD EPYC)."]}}